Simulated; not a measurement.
{"formula": "BaZnMoF7", "space_group": "P2_1/c", "property": "band gap", "method": {"name": "HSE06, without phonons or spin–orbit coupling", "program": "dft", "known_error": "In our one test on a magnet of a 4d or 5d metal HSE06's gap was about 2 eV wider than the measured one, and in 44 magnetic insulators of 3d metals it missed by 0.7 eV on average."}, "notes": ["Excitations within a partly filled d shell can absorb light far below this gap.", "An atomic sphere holds only a third to three quarters of a 4d or 5d ion's spin.", "Coordinates of k are in the reciprocal axes of the conventional cell.", "The remaining notes are on the crystal's structure and ground state.", "The gap in r²SCAN+U may be too narrow, but a U on Mo or W can also open a gap in a crystal that is really a metal.", "r²SCAN+U can choose the wrong magnetic order, or give one to a crystal that really has none."], "caution": "The crystal's structure or ground state is in some doubt; see the notes after the results.", "structure": {"cell": {"a": 5.665, "b": 10.07, "c": 9.752, "beta": 92.71}, "sites": [["Ba", "4e", 0.2383, 0.1768, 0.0049], ["Zn", "4e", 0.1883, 0.6062, 0.8081], ["Mo", "4e", 0.3053, 0.6099, 0.1829], ["F", "4e", 0.0084, 0.7111, 0.2455], ["F", "4e", 0.0995, 0.5409, 0.6282], ["F", "4e", 0.133, 0.0626, 0.6216], ["F", "4e", 0.2418, 0.7, 0.9915], ["F", "4e", 0.3712, 0.0484, 0.3805], ["F", "4e", 0.3971, 0.538, 0.3723], ["F", "4e", 0.477, 0.7169, 0.7461]], "relaxed_in": "r²SCAN+U (U = 2.7 eV on Mo)", "starting_structure": "a calculated one from the Materials Project"}, "values": {"band_gap_eV": 4.53, "gap_type": "direct", "valence_top_at": "Γ", "conduction_bottom_at": "Γ", "least_direct_gap_eV": 4.53, "sizes_of_the_largest_moments_within_atomic_spheres_μB": {"Mo": 1.71}}, "ground_state": {"method": "r²SCAN+U", "program": "dft", "energy_above_hull_meV_per_atom": 0, "band_gap_eV": 4.48, "magnetic_order": "antiferromagnetic", "kind_of_order_is_decided_in_this_method": false}, "notes_on_the_results": {"notes": ["The valence bands are as high at the zone-boundary point k = (0.5, 0, 0), to within 0.01 eV.", "The remaining notes are on the crystal's structure and ground state.", "The magnetic order is undecided, since the lowest states are too close to rank with confidence.", "The gap depends on the order: in r²SCAN+U and on the same k-points, another state, with a net moment of 1.5 μB per formula unit, has a gap that is 0.10 eV narrower."]}, "run_times": {"this_property": ["HSE06 single point with band energies (40 atoms, 12 k-points, bands at 6 k-points, spin-polarised): 87 s on 32 vCPUs (AMD EPYC).", "PBEsol+U single point (40 atoms, 4 k-points, spin-polarised): 18 s on 4 vCPUs (AMD EPYC).", "HSE06 single point (40 atoms, 12 k-points, spin-polarised): 76 s on 16 vCPUs (AMD EPYC).", "Together these used 68 vCPU-minutes."]}}